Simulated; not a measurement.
{"formula": "Th2GeSe", "space_group": "R-3m", "property": "plasma frequency and Fermi velocity", "method": {"name": "r²SCAN+rVV10", "program": "The DFT code and BoltzTraP2 26.3.1", "known_error": "In our tests on 28 metals, its plasma frequencies missed the measured ones by 13% in the median and were mostly too high, most of all in the magnets Fe and FeSn, at 1.7 and 2.6 times the measured."}, "notes": ["BoltzTraP2 interpolated the bands from 213 irreducible k-points. The sums over the Fermi surface are at 300 K, without spin–orbit coupling. The plasma frequency is Drude's, unscreened. All electrons are taken to have one mean free path λ, which isn't calculated. Correlations that make electrons heavier are left out."], "values": {"plasma_frequency_eV": 4.54, "rms_fermi_velocity_1e5_m_per_s": 5.72, "resistivity_times_mean_free_path_1e-16_ohm_m2": 14.9, "lowest_plasma_frequency_eV": 4.25, "highest_plasma_frequency_eV": 4.67, "resistivity_times_mean_free_path_along_best_axis_1e-16_ohm_m2": 14.5, "resistivity_times_mean_free_path_along_worst_axis_1e-16_ohm_m2": 15.8}, "structure": {"cell": {"a": 4.272, "c": 20.651}, "sites": [["Th", "6c", 0, 0, 0.2538], ["Ge", "3a", 0, 0, 0], ["Se", "3b", 0, 0, 0.5]], "relaxed_in": "r²SCAN+rVV10", "starting_structure": "a calculated one from the Alexandria database"}, "ground_state": {"method": "r²SCAN+rVV10", "program": "dft", "energy_above_hull_meV_per_atom": 0, "magnetic_order": "none"}, "notes_on_the_results": {"notes": ["The plasma frequency is 4.67 eV in the ab plane and 4.25 along c, with a root mean square of 4.54. On their own k-mesh, these sums have 0.65 states per eV and atom at the Fermi level.", "The resistivity times λ is 14.5 × 10⁻¹⁶ Ω m² in the ab plane and 15.8 along c, with a harmonic mean of 14.9."]}, "run_times": {"this_property": ["r²SCAN+rVV10 single point with band energies, 2 runs (4 atoms, 500 k-points): 8 s (bands at 98 k-points) and 8 s (bands at 213 k-points) on 4 vCPUs (AMD EPYC).", "r²SCAN+rVV10 single point with band energies (4 atoms, 500 k-points, bands at 320 k-points): 10 s on 16 vCPUs (Intel Xeon).", "BoltzTraP2, band interpolation and Boltzmann transport, 2 runs (4 atoms, 3 bands): 7 s (98 irreducible k-points) and 7 s (213 irreducible k-points) on 4 vCPUs (AMD EPYC).", "Together these used 4.7 vCPU-minutes."]}}